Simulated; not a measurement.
{"formula": "SrScSb", "space_group": "P4/nmm", "property": "magnetic ground state among collinear orders", "method": {"name": "r²SCAN+rVV10", "program": "dft", "known_error": "On metals with no moment on V to Ni or in an f shell in our tests, it told rightly whether a magnet has a net moment or is an antiferromagnet in 4 of 7, gave moments to 7 of 18 that have no magnetic order, and made weak magnets' moments several times too large. Its competing phases and elements may have used any of our builds. Put on one zero, their energies agreed within 0.13 meV per atom in nine of ten, but about one magnetic run in fifty ended in another state."}, "notes": ["The moments are spins alone, and a site's is that within a sphere whose radius is about 0.4 of its atom's shortest bond.", "The values with spin–orbit coupling rest on a further run, with no atom moved and the spins started along c. All the others leave it out.", "r²SCAN+rVV10 can give a metal moments that are too large, or that the real one lacks, and can choose the wrong order."], "caution": "Some of these results are doubtful; see the notes after them.", "values": {"magnetic_order": "ferromagnetic", "kind_of_order_is_decided_in_this_method": true, "net_moment_μB_per_formula_unit": 1.73, "magnetisation_T": 0.22, "site_moments_μB": {"Sr": 0.13, "Sc": 0.8}, "spin_polarisation_at_fermi_level_percent": -23, "with_spin_orbit": {"sizes_of_spin_moments_μB": {"Sc": 0.79}, "net_spin_moment_μB_per_formula_unit": 1.72}, "without_it_on_the_same_k_points": {"sizes_of_spin_moments_μB": {"Sc": 0.79}, "net_spin_moment_μB_per_formula_unit": 1.72}, "list_of_orders": [{"order": "parallel spins", "energy_meV_per_magnetic_atom": 0}, {"order": "spins opposed in none of the Sc–Sc pairs at 3.25 Å, none at 4.60 Å and all at 8.46 Å", "energy_meV_per_magnetic_atom": 11.8}, {"order": "spins opposed in 1/4 of the Sc–Sc pairs at 3.25 Å, half at 4.60 Å and none at 8.46 Å (0.6 μB on Sc)", "energy_meV_per_magnetic_atom": 35}, {"order": "spins opposed in half of the Sc–Sc pairs at 3.25 Å, all at 4.60 Å and none at 8.46 Å (0.4 μB on Sc)", "energy_meV_per_magnetic_atom": 55}]}, "structure": {"origin_choice": 2, "cell": {"a": 4.599, "c": 8.46}, "sites": [["Sr", "2c", 0.25, 0.25, 0.3492], ["Sc", "2a", 0.75, 0.25, 0], ["Sb", "2c", 0.25, 0.25, 0.7603]], "relaxed_in": "r²SCAN+rVV10", "starting_structure": "a calculated one from the Alexandria database"}, "ground_state": {"method": "r²SCAN+rVV10", "program": "dft", "energy_above_hull_meV_per_atom": 60}, "notes_on_the_results": {"notes": ["By their coarse meshes of k-points, the list's energies can be several meV off.", "The polarisation is averaged over about 0.1 eV, and is negative since it favours the minority spin.", "This is the lowest state found from ten collinear starts. The list's distances and energies, per Sc, are from rougher runs with fewer k-points, on the structure relaxed from parallel spins. With the two compared states relaxed and with the full k-points, the best other state lies 8.2 meV per Sc higher. The list leaves out further states, from +55 up."]}}